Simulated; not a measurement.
{"guest": "P", "face": "TiN(100)", "about": "P in place of Ti, from the face inwards. That bears on whether it gathers at the face of a growing film of TiN, or is buried in it.", "method": "Plane-wave PAW DFT in VASP 6.6.1, with its usual datasets at 450 eV. rev-vdW-DF2 made the structures, from the proposals of the learned potential PET-MAD. RPBE, BEEF-vdW and r²SCAN+rVV10 are single points on those, with all lengths scaled to each one's own lattice. The face is an ideal one, in a small cell with no other defect, and energies are electronic unless they say otherwise. The slab is Ti48N48, 10.6 Å thick with its lowest 32 atoms held, in a cell of 0.72 nm² by 24.1 Å. Its k-mesh is 3×3 for structures and 4×4 shifted for energies, which are extrapolated from a Gaussian smearing of 0.2 eV, and have a dipole correction. The slab's runs have no spin, and each state was tested for a magnet from one start in rev-vdW-DF2. Against rev-vdW-DF2's, lengths are +1.1% in RPBE, +0.6% in BEEF-vdW, +0.0% in r²SCAN+rVV10. The guest is counted from PH3 less 3/2 H2, in the gas, and the atom that it replaces from solid Ti, which needn't be in equilibrium with this compound.", "search": "One Ti atom was replaced in each of 3 of its planes. At each site, PET-MAD relaxed 32 starts up to 1.5 Å off the site, and DFT the lowest one or two that stayed within 2.4 Å of it and left the other atoms on theirs. Any structure in which whole planes of the film had slid was set aside, even if lower, since these values are for the unfaulted film. The guest may be lower between the atoms, on top of the face, or where a neighbour has filled the site, none of which is sought here, and nor is any barrier.", "known_errors": ["Our check against measurements, mostly quoted ones, had only lone atoms in pure metals, with no halogen and only two on a lattice site. It added the interstitials' zero-point energies. For the deepest H's energy against the enthalpy of solution in the bulk, in 14 cases (H), rev-vdW-DF2 was off by a mean 0.11 eV (24% of their mean size), and by 21% in the changes between them, which met our mark. The first figure is 42% in RPBE, 52% in BEEF-vdW and 23% in r²SCAN+rVV10. For the face's state against the deepest, beside the enthalpy of segregation, in 15 cases (C, S, Si and H), rev-vdW-DF2 was off by a mean 0.29 eV (23% of their mean size), and by 56% in the changes between them, which missed our mark. The first figure is 25% in RPBE, 25% in BEEF-vdW and 30% in r²SCAN+rVV10. Those on a lattice site were off by 0.70 eV (50%) and 0.75 eV (79%), against measurements that we had marked beforehand as weak.", "In random samples, the differences between a case's states and tops moved by a mean 0.01 eV (1% of their mean size) and at most 0.10 eV, in 174 cases, with two more k-points each way in rev-vdW-DF2. Lone atoms' formation energies then moved by a mean 0.01 eV (1% of their mean size) and at most 0.14 eV, in 171 cases. The Bader charges' grid wasn't tested.", "Our DFT code, a second code with its own datasets, differed on the energies between states and tops by a mean 0.02 eV (1% of their mean size) and at most 0.14 eV, in 122 cases, and in r²SCAN+rVV10 by a mean 0.02 eV (1% of their mean size) and at most 0.15 eV, in 122 cases. It didn't repeat the formation energies.", "On lattice sites, a larger slab moved those differences in rev-vdW-DF2 by a mean 0.11 eV (13% of their mean size) and at most 0.53 eV, in 18 cases, and the formation energies by a mean 0.09 eV (5% of their mean size) and at most 0.59 eV, in 20 cases.", "Between the atoms, a larger slab moved those differences in rev-vdW-DF2 by a mean 0.08 eV (4% of their mean size) and at most 0.37 eV, in 9 cases, and the formation energies by a mean 0.05 eV (4% of their mean size) and at most 0.20 eV, in 9 cases.", "With three times the starts, on the same potential, 1 of 119 states and 1 of 15 tops were new or over 0.05 eV lower."], "sites": [{"site_under_the_outermost_atoms_Å": 0.2, "the_guest_lies": "beside or over the vacancy, rather than in it", "formation_energy_eV": {"rev-vdW-DF2": 3.68, "RPBE": 3.69, "BEEF-vdW": 3.43, "r²SCAN+rVV10": 3.78, "range": "0.35 eV, 10% of their mean size", "signs": "agree"}, "energy_over_that_at_4.2_Å_eV": {"rev-vdW-DF2": -2.0, "RPBE": -2.15, "BEEF-vdW": -2.19, "r²SCAN+rVV10": -2.49, "range": "0.49 eV, 22% of their mean size", "signs": "agree"}, "in_rev-vdW-DF2": {"move_off_the_site_Å": 1.62, "height_over_the_clean_face's_outermost_atoms_Å": 1.01, "nearest_neighbours_Å": {"N": [1.76, 1.76], "Ti": [2.38]}, "bader_charge_e": 1.08, "largest_move_of_a_film_atom_Å": 0.2, "it_and_its_neighbours_Å": "P 0.00 0.00 1.01; N -0.74 -1.23 -0.01; N 1.23 0.74 -0.01; Ti 1.47 -1.47 -0.15"}}, {"site_under_the_outermost_atoms_Å": 2.2, "the_guest_lies": "in the site", "formation_energy_eV": {"rev-vdW-DF2": 5.67, "RPBE": 5.82, "BEEF-vdW": 5.6, "r²SCAN+rVV10": 6.25, "range": "0.65 eV, 11% of their mean size", "signs": "agree"}, "energy_over_that_at_4.2_Å_eV": {"signs": "too near zero to tell"}, "in_rev-vdW-DF2": {"move_off_the_site_Å": 0.32, "height_over_the_clean_face's_outermost_atoms_Å": -1.94, "nearest_neighbours_Å": {"N": [1.73, 1.84, 1.84]}, "bader_charge_e": 1.92, "largest_move_of_a_film_atom_Å": 0.22, "it_and_its_neighbours_Å": "P 0.00 0.00 -1.94; N 0.11 0.11 -0.22; N 0.12 -1.83 -2.12; N -1.83 0.12 -2.12"}}, {"site_under_the_outermost_atoms_Å": 4.2, "the_guest_lies": "in the site", "formation_energy_eV": {"rev-vdW-DF2": 5.68, "RPBE": 5.84, "BEEF-vdW": 5.62, "r²SCAN+rVV10": 6.27, "range": "0.65 eV, 11% of their mean size", "signs": "agree"}, "in_rev-vdW-DF2": {"move_off_the_site_Å": 0.32, "height_over_the_clean_face's_outermost_atoms_Å": -4.49, "nearest_neighbours_Å": {"N": [1.76, 1.79, 1.79]}, "bader_charge_e": 1.99, "largest_move_of_a_film_atom_Å": 0.19, "it_and_its_neighbours_Å": "P 0.00 0.00 -4.49; N 0.14 0.14 -6.23; N -1.78 0.15 -4.30; N 0.15 -1.78 -4.30"}}], "run_times": ["rev-vdW-DF2 single points on a crystal at several volumes in VASP, 2 runs (2 atoms): 486 to 539 s each on 16 vCPUs (AMD EPYC).", "RPBE single points on a crystal at several volumes in VASP, 2 runs (2 atoms): 38 to 63 s each on 16 vCPUs (AMD EPYC).", "BEEF-vdW single points on a crystal at several volumes in VASP, 2 runs (2 atoms): 399 to 542 s each on 16 vCPUs (AMD EPYC).", "r²SCAN+rVV10 single points on a crystal at several volumes in VASP, 2 runs (2 atoms): 128 to 160 s each on 16 vCPUs (AMD EPYC).", "a search with the learned potential PET-MAD, 4 runs (96 atoms): 50 to 98 s each on 16 vCPUs (AMD EPYC).", "rev-vdW-DF2 relaxation of a slab in VASP, with the learned potential PET-MAD choosing the steps, 7 runs (96 atoms): 1,572 to 4,215 s each on 16 vCPUs (AMD EPYC, Intel Xeon).", "rev-vdW-DF2 single point on a slab in VASP, with Bader's charges by critic2, 4 runs (96 atoms): 881 to 1,573 s each on 16 vCPUs (AMD EPYC).", "RPBE, BEEF-vdW and r²SCAN+rVV10 single points on a slab in VASP, 4 runs (96 atoms): 3,967 to 7,667 s each on 16 vCPUs (AMD EPYC, Intel Xeon).", "rev-vdW-DF2 test for spin in VASP, 4 runs (96 atoms): 2,710 to 29,192 s each on 16 vCPUs (AMD EPYC).", "rev-vdW-DF2 relaxation of a molecule, and its single points in four functionals, in VASP, 2 runs (2 to 4 atoms): 132 to 197 s each on 16 vCPUs (AMD EPYC)."]}